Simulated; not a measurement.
{"formula": "Ca4YO(BO3)3", "space_group": "Cm", "property": "electronic permittivity and Born charges", "method": {"name": "HSE06 perturbation theory, with the ions held, on the structure from r²SCAN", "program": "dft", "known_error": "In our tests of HSE06 on 19 crystals without moments, the electronic permittivity was typically 2% from the measured one, and at worst 35% too low."}, "notes": ["The indices and the reflectance, at normal incidence, hold well below the gap and above the vibrations, and the polarisability is by Clausius and Mossotti's relation. A single permittivity is a mean over directions, and the single index and the reflectance follow from the mean electronic permittivity. The principal indices are listed lowest first, and the birefringence is their spread.", "Tensors have x along a and y in the plane of a and b, and a Born tensor is that of the atom at its site's listed position, with a row for each direction of the field. An element's sites are numbered in the structure's order.", "The structure's stability wasn't tested in HSE06.", "The remaining notes are on the crystal's structure and ground state.", "The gap in r²SCAN is typically 20 to 30% too narrow, by our tests."], "structure": {"cell": {"a": 8.056, "b": 15.989, "c": 3.524, "beta": 101.22}, "sites": [["Ca", "4b", 0, 0.1121, 0], ["Ca", "4b", 0.1206, 0.317, 0.326], ["Y", "2a", 0.3615, 0, 0.6756], ["B", "2a", 0.7316, 0, 0.3722], ["B", "4b", 0.3081, 0.194, 0.7538], ["O", "2a", 0.1898, 0, 0.0958], ["O", "2a", 0.557, 0, 0.2762], ["O", "4b", 0.1494, 0.1729, 0.5569], ["O", "4b", 0.3179, 0.4254, 0.4201], ["O", "4b", 0.3297, 0.2684, 0.9514], ["O", "4b", 0.4442, 0.1411, 0.7492]], "relaxed_in": "r²SCAN", "starting_structure": "a calculated one from the Materials Project"}, "values": {"electronic_permittivity": 2.9, "refractive_index": 1.7, "principal_refractive_indices": [1.68, 1.71, 1.718], "birefringence": 0.038, "reflectance_below_the_gap": 0.068, "electronic_polarisability_Å3_per_formula_unit": 20.6, "electronic_permittivity_tensor": [[2.93, 0, 0.05], [0, 2.92, 0], [0.05, 0, 2.85]], "born_charges_e": [{"site": "Ca1", "mean": 2.41, "tensor": [[2.5, -0.12, 0.04], [-0.09, 2.33, -0.01], [0.06, -0.04, 2.4]]}, {"site": "Ca2", "mean": 2.37, "tensor": [[2.38, -0.11, 0.03], [-0.1, 2.39, -0.07], [0.02, -0.05, 2.33]]}, {"site": "Y", "mean": 3.64, "tensor": [[3.24, 0, -0.26], [0, 3.51, 0], [-0.22, 0, 4.16]]}, {"site": "B1", "mean": 2.09, "tensor": [[2.85, 0, 0.58], [0, 2.83, 0], [0.51, 0, 0.6]]}, {"site": "B2", "mean": 1.95, "tensor": [[2.32, -0.37, 0.53], [-0.4, 2.21, 0.76], [0.54, 0.75, 1.32]]}, {"site": "O1", "mean": -2.28, "tensor": [[-2.3, 0, 0.09], [0, -1.89, 0], [0.07, 0, -2.67]]}, {"site": "O2", "mean": -2.01, "tensor": [[-2.85, 0, -0.24], [0, -1.44, 0], [-0.21, 0, -1.75]]}, {"site": "O3", "mean": -1.85, "tensor": [[-2.06, -0.22, -0.44], [-0.22, -1.71, -0.13], [-0.44, -0.13, -1.78]]}, {"site": "O4", "mean": -1.87, "tensor": [[-1.95, 0.41, -0.14], [0.41, -2.31, 0.11], [-0.13, 0.08, -1.37]]}, {"site": "O5", "mean": -1.86, "tensor": [[-1.63, 0, -0.11], [0.01, -2.29, -0.47], [-0.1, -0.49, -1.65]]}, {"site": "O6", "mean": -1.86, "tensor": [[-2.03, 0.31, 0], [0.29, -2.14, -0.18], [-0.03, -0.11, -1.42]]}]}, "measured": ["Measured on YCa4O(BO3)3 (Cm): refractive index 1.7256 (single crystal, at 1061 nm, greatest principal value, Nd-doped).", "Measured on YCa4O(BO3)3 (Cm): refractive index 1.6844 (single crystal, at 1061 nm, least principal value, Nd-doped).", "Measured: size of the birefringence 0.043 (single crystal, at 532 nm).", "Measured: size of the birefringence 0.041 (single crystal, at 1064 nm)."], "ground_state": {"method": "r²SCAN", "program": "dft", "energy_above_hull_meV_per_atom": 2, "magnetic_order": "none"}, "run_times": {"this_property": ["HSE06 single point (18 atoms, 10 k-points): 12 s on 16 vCPUs (AMD EPYC).", "HSE06 DFPT permittivity and Born charges with their ground state (18 atoms, 10 k-points, further k-points of its own for the field's response): 50 s on 16 vCPUs (AMD EPYC).", "Together these used 17 vCPU-minutes."]}}